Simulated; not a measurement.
{"material": "amorphous Hf₅₆Ta₂₀Si₁₄La₁₀ oxide", "family": "amorphous high-κ oxides", "design": {"base": "Hf", "second": "La", "second_percent": 10, "third": "Si", "third_percent": 14, "fourth": "Ta", "fourth_percent": 20, "nitrogen": 0}, "nominal_atomic_percent": {"Hf": 18.36, "La": 3.28, "O": 67.21, "Si": 4.59, "Ta": 6.56}, "method": "One cell of this glass, which learned potentials quenched from the melt and DFT then relaxed. One cell's values scatter about the glass's. Springs kept the hot anions from pairing. So fast a quench leaves more disorder than a real glass has, and the composition may really crystallise or unmix. VASP then calculated the cells in r²SCAN+rVV10 at one k-point, without spin. A cell counts as relaxed if no force is over 0.15 eV/Å. A learned potential proposes how the ions follow a strain or a field, and directions in which it slides are pinned. That can leave one cell's modulus a fifth too high. The moduli are Voigt's averages, an upper bound. Neighbours are counted within 1.32 times the cation's usual distance to its three nearest anions, and their means are over the cations. The mean bond length averages each kind of bond's median. The formation energy is from the elements' crystals and molecules, whose runs had their own cutoff and k-meshes, with no correction. The electrons' responses are plain r²SCAN's. The spectrum is of independent electrons on a finer mesh, with the empty bands raised by HSE06's shift. Tauc's line is fitted where α is 30,000 to 200,000 per cm, and no gap is given where it ends well below the cells' lowest transitions. The index is at 633 nm, from ε∞ in a finite field, with that spectrum's dispersion.", "check_against_measurements": {"summary": "Against measurements on dense films and bulk glasses of oxides and oxynitrides, this method's mean error, and its root-mean-square error in a change, were: density 1% low and 5% (45 cases); Young's modulus 18% low and 21% (29 cases); index 1% high and 3% (34 cases); dielectric constant κ 3% low and 37% (76 cases); Tauc gap 13% low and 23% (31 cases, and 1 with no value). Over amorphous materials of all sorts, they were 1% high and 2% for 50 bond lengths, and 1% high and 13% for 53 coordination numbers. No formation energy or thermal conductivity was compared.", "properties": {"density": {"bar": "met", "least_change_taken_as_resolved": "12%"}, "Young's modulus": {"bar": "missed, with an error in a change of 21% (23% among films), against a bar of 11% and 64% for predicting no change", "least_change_taken_as_resolved": "26%"}, "refractive index": {"bar": "missed, with an error in a change of 4.1% among films, against a bar of 3.5% and 19% for predicting no change", "least_change_taken_as_resolved": "7%"}, "dielectric constant κ": {"bar": "missed, with an error in a change of 37% (45% among films), against a bar of 15% and 90% for predicting no change", "least_change_taken_as_resolved": "57%"}, "Tauc gap": {"bar": "missed, with an error in a change of 23%, against a bar of 9% and 39% for predicting no change", "least_change_taken_as_resolved": "26%"}, "mean bond length": {"bar": "missed, with an error in a change of 2.7% among films, against a bar of 2% and 22% for predicting no change", "least_change_taken_as_resolved": "4%"}, "mean coordination number": {"bar": "missed, with an error in a change of 13% (15% among films), against a bar of 10% and 69% for predicting no change", "least_change_taken_as_resolved": "17%"}}}, "atoms_in_the_cell": {"Hf": 18, "La": 3, "O": 68, "Si": 5, "Ta": 7}, "density_g_per_cm3": 7.577, "youngs_modulus_gpa": 104.911, "mean_coordination": 5.788, "mean_bond_length_angstrom": 2.063, "formation_energy_ev_per_atom": -3.464, "static_dielectric_constant": 17.055, "refractive_index": 1.978, "tauc_gap_ev": 5.319, "bulk_modulus_gpa": 88.452, "shear_modulus_gpa": 40.278, "electronic_dielectric_constant": 3.801, "hse06_gap_between_levels_at_gamma_ev": 5.315, "failures": [], "structure_from_the_learned_potential": {"cubic_cell_side_angstrom": 11.083, "positions_angstrom": {"Hf": [[7.477, 5.987, 7.438], [7.667, 2.727, 0.195], [6.195, 11.032, 6.594], [0.347, 9.644, 4.425], [1.986, 7.131, 8.964], [3.554, 1.08, 9.458], [9.207, 0.572, 5.783], [4.337, 8.058, 6.856], [2.095, 6.556, 5.009], [9.141, 10.95, 9.547], [5.723, 3.023, 8.037], [6.644, 0.476, 2.734], [0.45, 1.913, 10.647], [2.878, 4.128, 10.498], [0.923, 10.028, 8.079], [1.951, 3.604, 7.476], [7.358, 3.293, 5.129], [5.042, 8.432, 3.533]], "La": [[10.937, 5.512, 0.526], [7.023, 6.323, 1.594], [2.828, 10.681, 1.709]], "O": [[3.706, 4.442, 1.329], [9.25, 7.408, 1.519], [8.914, 6.883, 8.539], [5.879, 6.979, 6.804], [1.287, 3.634, 0.455], [5.128, 1.106, 8.065], [5.003, 6.425, 2.787], [0.295, 9.502, 2.362], [5.024, 6.517, 0.221], [9.214, 2.483, 4.975], [6.282, 3.888, 1.317], [1.319, 2.629, 3.522], [9.135, 1.19, 7.78], [6.736, 1.208, 0.869], [9.329, 1.636, 10.559], [8.687, 4.619, 0.995], [2.072, 10.809, 4.15], [6.185, 2.466, 3.67], [9.415, 9.13, 4.163], [7.425, 3.095, 9.296], [5.836, 9.194, 5.38], [7.007, 7.965, 3.446], [8.014, 10.229, 2.194], [3.504, 8.37, 1.978], [3.715, 7.744, 4.847], [6.909, 1.886, 6.553], [7.85, 4.732, 3.592], [10.371, 3.777, 9.847], [0.062, 1.35, 1.507], [6.213, 8.412, 10.069], [2.15, 6.094, 2.959], [2.222, 0.802, 11.011], [8.801, 4.358, 7.208], [2.363, 6.249, 11.067], [2.501, 9.532, 6.509], [1.995, 2.601, 9.301], [10.426, 4.152, 2.858], [8.332, 7.099, 5.87], [4.559, 0.365, 5.463], [4.109, 7.321, 8.929], [6.403, 4.367, 6.528], [1.932, 5.052, 8.885], [2.03, 9.087, 9.385], [11.001, 10.592, 6.233], [2.408, 0.519, 7.804], [7.167, 10.713, 9.286], [0.659, 7.763, 4.796], [0.027, 2.95, 7.377], [2.706, 6.787, 6.96], [10.01, 9.322, 8.667], [0.019, 7.109, 9.979], [2.332, 2.163, 5.779], [1.736, 4.547, 5.474], [4.196, 1.621, 1.929], [8.709, 2.429, 2.297], [10.389, 0.485, 4.015], [0.443, 7.756, 7.661], [5.113, 10.298, 2.775], [9.621, 9.891, 0.108], [7.466, 0.229, 4.633], [8.06, 9.983, 6.579], [4.615, 10.617, 10.329], [5.264, 9.636, 7.92], [0.129, 0.4, 9.293], [3.74, 3.692, 3.971], [3.912, 3.6, 7.476], [4.474, 2.867, 9.979], [6.386, 5.849, 9.197]], "Si": [[10.252, 7.704, 8.699], [5.426, 6.99, 9.812], [2.316, 3.289, 4.584], [8.849, 4.059, 2.538], [5.792, 9.888, 9.486]], "Ta": [[2.804, 0.217, 5.864], [4.812, 3.228, 2.4], [10.634, 2.096, 3.087], [9.51, 3.07, 8.319], [9.549, 9.228, 1.811], [7.833, 8.649, 5.099], [3.417, 6.483, 1.64]]}}, "structure_relaxed_by_dft": {"cubic_cell_side_angstrom": 11.031, "positions_angstrom": {"Hf": [[7.563, 5.948, 7.376], [7.696, 2.755, 0.134], [6.045, 0.061, 6.537], [0.31, 9.495, 4.408], [2.024, 7.076, 8.946], [3.5, 1.129, 9.397], [9.107, 0.33, 5.598], [4.328, 8.071, 6.778], [2.111, 6.459, 4.97], [9.048, 10.868, 9.437], [5.643, 3.103, 7.994], [6.56, 0.592, 2.737], [0.337, 1.922, 10.598], [2.74, 4.108, 10.461], [0.932, 9.953, 8.116], [1.888, 3.55, 7.403], [7.392, 3.385, 5.186], [5.045, 8.418, 3.514]], "La": [[0.066, 5.789, 1.033], [7.044, 6.287, 1.581], [2.909, 10.648, 1.637]], "O": [[3.648, 4.387, 1.305], [9.178, 7.402, 1.66], [8.949, 6.7, 8.621], [6.28, 7.352, 6.653], [1.069, 3.727, 0.424], [5.106, 1.144, 8.093], [5.026, 6.342, 2.777], [0.213, 9.381, 2.352], [5.02, 6.457, 0.191], [9.135, 2.314, 4.904], [6.299, 3.962, 1.283], [1.367, 2.599, 3.382], [9.084, 1.034, 7.622], [6.675, 1.32, 0.874], [9.221, 1.482, 10.611], [8.777, 4.644, 0.984], [2.111, 10.531, 4.084], [6.209, 2.56, 3.669], [9.274, 9.331, 4.626], [7.433, 3.101, 9.168], [5.616, 9.261, 5.332], [7.003, 7.915, 3.581], [8.039, 10.338, 2.285], [3.534, 8.314, 1.948], [3.772, 7.559, 4.787], [6.778, 2.013, 6.546], [7.838, 4.754, 3.565], [10.268, 3.485, 9.536], [11.027, 1.283, 1.504], [6.157, 8.402, 10.063], [2.036, 6.104, 2.809], [2.214, 0.953, 11.015], [8.716, 4.257, 6.843], [2.389, 6.223, 10.992], [2.744, 9.417, 6.569], [1.901, 2.592, 9.228], [10.4, 4.148, 2.96], [8.594, 6.958, 5.889], [4.409, 0.499, 5.433], [4.148, 7.274, 8.798], [6.293, 4.507, 6.5], [1.953, 5.023, 8.786], [2.072, 9.033, 9.414], [0.271, 10.537, 6.2], [2.371, 0.498, 7.79], [7.084, 10.72, 9.393], [0.63, 7.62, 4.781], [0.014, 2.832, 7.065], [2.729, 6.732, 6.89], [9.938, 9.216, 8.587], [0.066, 7.072, 10.066], [2.242, 2.103, 5.684], [1.689, 4.496, 5.389], [4.272, 1.615, 2.006], [8.693, 2.442, 2.261], [10.451, 0.42, 3.991], [0.481, 7.664, 7.701], [5.138, 10.245, 2.697], [9.499, 9.698, 0.01], [7.28, 0.303, 4.676], [7.831, 9.935, 6.664], [4.51, 10.591, 10.329], [5.232, 9.633, 7.91], [0.103, 0.356, 9.29], [3.73, 3.73, 3.946], [3.829, 3.493, 7.296], [4.394, 2.96, 9.875], [6.357, 5.844, 9.062]], "Si": [[10.242, 7.605, 8.764], [5.428, 6.967, 9.741], [2.305, 3.243, 4.513], [8.847, 4.059, 2.526], [5.711, 9.884, 9.482]], "Ta": [[2.664, 0.163, 5.817], [4.852, 3.269, 2.399], [10.582, 2.06, 3.096], [9.445, 2.93, 7.983], [9.449, 9.258, 1.752], [7.624, 8.429, 5.377], [3.484, 6.434, 1.61]]}}, "run_times": ["melt and quench on the learned potential PET-MAD-S 1.6 (with VASP's single points, to correct its pressure), 6 runs (100 to 104 atoms): 5,978 to 9,154 s each on 4 vCPUs (AMD EPYC, Intel Xeon).", "r²SCAN+rVV10 relaxation in VASP, 6 runs (100 to 104 atoms): 445 to 3,060 s each on 16 vCPUs (AMD EPYC, Intel Xeon).", "r²SCAN response to a field in VASP, 4 runs (100 to 101 atoms): 1,801 to 4,410 s each on 16 vCPUs (AMD EPYC, Intel Xeon).", "r²SCAN+rVV10 force constants in VASP, 4 runs (100 to 101 atoms): 1,037 to 1,229 s each on 16 vCPUs (AMD EPYC, Intel Xeon).", "r²SCAN+rVV10 elastic constants in VASP, 6 runs (100 to 104 atoms): 1,307 to 2,893 s each on 16 vCPUs (AMD EPYC).", "HSE06 levels in VASP, 4 runs (100 to 101 atoms): 357 to 463 s each on 16 vCPUs (AMD EPYC).", "r²SCAN optical spectrum in VASP, 4 runs (100 to 101 atoms): 870 to 1,118 s each on 16 vCPUs (AMD EPYC, Intel Xeon)."]}